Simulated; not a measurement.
{"material": "amorphous SiO₂/largely crystalline HfO₂ with an oxide layer of 75% Li and 25% Y", "family": "dipole layers between amorphous silica and largely crystalline hafnia", "design": {"dopant": "Y", "codopant": "Li", "share": 75}, "added_cations_1e14_per_cm2": {"Li": 5.44, "Y": 1.81}, "method": "Learned potentials made this structure. NEP89 quenched the two films, and PET-MAD relaxed them, and then, with every mass set to 25 u, melted the middle of the stack at 5000 K, held it at 3200 K for 4.5 ps, cooled it to 1400 K in 9 ps and then to 100 K, and relaxed it. r²SCAN at 500 eV (PAW, Γ point, dipole correction) then relaxed it for up to 12 steps, towards 0.12 eV/Å. Atoms tagged 0 stayed where the potentials put them, and those tagged 2 moved as one body. The undoped stacks' and crystalline oxides' values were calculated beforehand in the DFT code, with the same PAW files. A threshold shift is the vacuum step of a blank, which is the same stack with a layer of HfO₂, less this stack's.", "check_against_measurements": "This method missed its check: for six elements, differences between mean shifts were 0.32 V off, where 0.25 was allowed and predicting no change gives 0.44. That supports a large change's direction, and not its size. The other quantities are unchecked. No measured shift was compared for Li. Measured with Y alone, in other stacks: −0.14 V for 0.1 nm of its oxide, and −0.22 V for 0.7 nm (Zheng et al., IEEE Transactions on Electron Devices, 2022).", "limits": "There is no silicon channel, gate metal or fixed charge, and the layer was put at the interface by hand. The potentials have no explicit long-range electrostatics. PET-MAD's energies favour large dipoles more than r²SCAN's do, so it probably exaggerates differences between layers. The slab's free faces can set its gap. The melt's height is fixed by an assumed volume for each oxide, which the added thickness mostly repeats.", "note": "This is one small glass. Its step scatters from glass to glass by 0.6 to 1.2 V, depending on the layer, so only the mean of many is a prediction. A state's shares are as the DFT code divides it among the atoms, and another division would give other shares.", "zero_of_the_shifts": "The blank only adds HfO₂ to HfO₂, which should shift nothing, yet its vacuum step lies 0.26 ± 0.05 V from that of the stack with no layer, for an unknown cause. So the zero of these shifts is unsure by about that much, and those from the blank were mostly more negative than the measured ones.", "threshold_shift_of_all_cells_V": {"mean": -0.751, "standard_error": 0.082, "cells": 127, "mean_from_the_stack_with_no_layer": -0.49}, "r2SCAN": {"vacuum_step_hafnia_less_silica_eV": -1.302, "slab_gap_eV": 3.953, "highest_filled_state_shares": {"O": 0.94, "Si": 0.0, "Hf": 0.05, "Li": 0.01, "Y": 0.0}, "lowest_empty_state_shares": {"O": 0.43, "Si": 0.0, "Hf": 0.56, "Li": 0.01, "Y": 0.0}, "threshold_shift_V": 0.013, "largest_force_left_eV_per_angstrom": 0.072, "dopants": {"Li": {"effective_coordination_number": 3.14, "oxygen_bond_angstrom": 1.922, "share_of_its_oxygens_on_Si": 0.25, "share_of_its_oxygens_on_Hf": 0.81}, "Y": {"effective_coordination_number": 5.66, "oxygen_bond_angstrom": 2.273, "share_of_its_oxygens_on_Si": 0.25, "share_of_its_oxygens_on_Hf": 0.83}}, "Si_O_Si_bridges": 44, "oxygens_on_one_Si": 8, "O_O_bonds": 0}, "structure_from_the_learned_potentials": {"cell_angstrom": [10.5, 10.5, 28.0], "elements": "O O O Si O Si Si Si Si O O O Si O O Si O O Si O Si O O Si O Si O Si O Si O O O O O Si O O Si O Si O O O O O O Si O O O O O O O Si O Si Si Si Si O Si O O O O O Si O O O O Hf O Hf Hf O O O O O O O O O Hf Hf O O O Hf O Hf O O O O Hf O Hf O O O Hf O Hf Hf O O O O Hf Hf Hf O Hf Hf O Hf O O O Hf Hf Hf O O O Hf O Hf O O O O O O O O Hf O O O O O Li O Y Li O Li Y Li O Li O Li", "tags": "10100111100101111100001100001000111111010101001000010001111010110101010022122122122221112121112222212211211121221221111211112212122111212111122211111111111111", "positions_angstrom": [[2.22, 4.973, 10.724], [8.64, 5.703, 7.696], [2.25, 9.775, 9.352], [5.654, 4.928, 6.887], [6.681, 10.021, 8.996], [5.416, 0.447, 8.855], [9.33, 6.174, 12.689], [1.637, 4.606, 12.22], [1.371, 4.687, 9.356], [6.353, 4.644, 8.333], [8.553, 8.902, 7.578], [1.192, 3.006, 12.126], [1.719, 0.686, 8.677], [9.112, 1.704, 13.846], [6.003, 5.965, 10.962], [9.818, 8.912, 11.504], [5.117, 1.165, 10.283], [9.486, 1.756, 11.222], [2.967, 1.622, 6.108], [2.766, 3.223, 5.797], [8.082, 9.222, 9.076], [2.188, 3.916, 8.166], [7.266, 7.907, 9.806], [0.354, 2.464, 10.814], [8.873, 7.211, 5.549], [7.969, 4.474, 8.543], [9.904, 9.843, 5.537], [2.728, 4.519, 6.751], [8.036, 5.182, 12.565], [0.227, 0.651, 6.078], [0.451, 7.987, 6.919], [4.494, 1.259, 5.615], [4.47, 8.022, 10.026], [9.362, 9.494, 10.012], [8.154, 4.539, 10.12], [3.47, 8.754, 8.937], [1.367, 1.513, 10.001], [5.887, 8.214, 12.183], [8.563, 2.838, 6.155], [4.716, 9.698, 14.087], [8.208, 5.837, 6.126], [9.069, 9.944, 12.536], [2.876, 1.287, 7.702], [4.618, 1.709, 12.753], [8.455, 3.114, 7.769], [5.592, 3.574, 6.021], [0.3, 5.511, 12.441], [9.53, 8.482, 6.365], [0.432, 0.506, 7.694], [6.58, 5.996, 6.078], [1.726, 0.815, 5.416], [4.53, 7.277, 14.49], [4.114, 5.325, 7.012], [0.811, 6.047, 8.705], [7.326, 1.817, 5.74], [5.931, 7.57, 10.677], [7.097, 1.08, 12.115], [5.755, 1.861, 11.629], [5.55, 8.337, 13.756], [1.43, 6.865, 7.453], [8.692, 1.031, 12.477], [1.761, 5.754, 6.302], [7.052, 4.781, 11.296], [0.137, 3.742, 9.829], [8.563, 4.352, 5.47], [2.681, 4.685, 13.419], [5.712, 1.647, 7.854], [4.43, 9.831, 8.194], [5.797, 2.002, 6.283], [0.849, 8.799, 11.857], [2.737, 7.598, 8.083], [9.898, 2.016, 5.774], [8.037, 3.086, 20.77], [9.511, 10.085, 22.155], [1.353, 1.378, 18.893], [9.512, 3.085, 22.155], [1.673, 8.334, 21.052], [4.424, 8.106, 17.814], [0.306, 4.833, 22.523], [2.786, 6.584, 20.767], [1.778, 9.931, 16.842], [5.507, 6.586, 20.574], [8.365, 1.336, 22.584], [3.114, 4.835, 22.582], [8.035, 6.588, 20.771], [5.107, 3.334, 14.914], [3.927, 3.503, 18.735], [3.394, 8.682, 15.723], [0.306, 8.335, 22.526], [3.11, 3.392, 16.955], [5.506, 10.085, 20.574], [0.405, 9.858, 18.396], [0.579, 2.165, 16.542], [9.112, 6.388, 18.817], [0.26, 3.084, 20.567], [5.554, 1.334, 22.53], [2.788, 3.085, 20.767], [8.366, 8.337, 22.584], [4.26, 3.084, 22.157], [9.534, 6.773, 14.193], [6.924, 1.336, 21.059], [3.113, 1.336, 22.58], [5.942, 5.553, 16.229], [9.55, 9.533, 15.887], [6.925, 4.836, 21.057], [2.179, 4.821, 19.026], [6.079, 6.663, 17.992], [5.2, 10.297, 18.47], [0.257, 10.084, 20.568], [6.757, 1.514, 15.606], [0.258, 6.585, 20.568], [8.367, 4.838, 22.583], [8.572, 7.902, 15.486], [6.922, 8.336, 21.06], [1.676, 4.833, 21.052], [9.433, 0.778, 18.212], [2.836, 6.678, 18.369], [4.95, 1.21, 14.72], [9.639, 8.355, 18.605], [4.257, 10.084, 22.158], [1.784, 8.29, 19.0], [2.035, 8.789, 14.372], [4.501, 5.49, 18.473], [6.633, 3.604, 16.222], [1.674, 1.335, 21.051], [9.511, 6.585, 22.155], [6.763, 8.454, 18.918], [5.555, 4.834, 22.528], [2.965, 1.47, 14.941], [4.258, 6.584, 22.158], [5.51, 3.084, 20.573], [2.51, 1.422, 16.896], [8.107, 6.836, 17.069], [3.904, 1.35, 18.627], [3.113, 8.335, 22.58], [2.651, 6.761, 16.399], [0.306, 1.336, 22.523], [5.705, 3.226, 17.812], [6.744, 0.923, 18.893], [8.46, 3.035, 17.128], [10.284, 2.767, 18.249], [2.785, 10.085, 20.768], [8.034, 10.086, 20.771], [5.554, 8.335, 22.533], [4.436, 10.472, 16.519], [10.1, 4.813, 18.358], [7.254, 2.721, 18.646], [6.931, 8.382, 14.608], [3.871, 5.139, 15.249], [2.285, 9.567, 12.666], [9.134, 7.425, 11.695], [0.782, 9.767, 15.214], [8.91, 1.189, 15.905], [2.86, 2.564, 13.359], [7.274, 5.28, 18.964], [8.133, 9.932, 18.84], [6.189, 3.429, 11.477], [1.079, 7.583, 13.345]]}, "structure_after_r2SCAN": {"cell_angstrom": [10.5, 10.5, 28.0], "elements": "O O O Si O Si Si Si Si O O O Si O O Si O O Si O Si O O Si O Si O Si O Si O O O O O Si O O Si O Si O O O O O O Si O O O O O O O Si O Si Si Si Si O Si O O O O O Si O O O O Hf O Hf Hf O O O O O O O O O Hf Hf O O O Hf O Hf O O O O Hf O Hf O O O Hf O Hf Hf O O O O Hf Hf Hf O Hf Hf O Hf O O O Hf Hf Hf O O O Hf O Hf O O O O O O O O Hf O O O O O Li O Y Li O Li Y Li O Li O Li", "tags": "10100111100101111100001100001000111111010101001000010001111010110101010022122122122221112121112222212211211121221221111211112212122111212111122211111111111111", "positions_angstrom": [[2.114, 4.978, 10.73], [8.64, 5.703, 7.696], [2.273, 9.788, 9.346], [5.654, 4.928, 6.887], [6.681, 10.021, 8.996], [5.403, 0.424, 8.822], [9.189, 6.226, 12.692], [1.467, 4.634, 12.197], [1.336, 4.673, 9.334], [6.353, 4.644, 8.333], [8.553, 8.902, 7.578], [1.046, 3.031, 12.086], [1.719, 0.686, 8.677], [9.01, 1.77, 13.714], [5.95, 5.976, 10.918], [9.765, 8.9, 11.48], [5.041, 1.138, 10.232], [9.408, 1.724, 11.104], [2.967, 1.622, 6.108], [2.766, 3.223, 5.797], [8.082, 9.222, 9.076], [2.188, 3.916, 8.166], [7.249, 7.908, 9.781], [0.28, 2.455, 10.748], [8.873, 7.211, 5.549], [7.969, 4.474, 8.543], [9.904, 9.843, 5.537], [2.728, 4.519, 6.751], [7.908, 5.214, 12.576], [0.227, 0.651, 6.078], [0.451, 7.987, 6.919], [4.494, 1.259, 5.615], [4.463, 8.045, 10.003], [9.356, 9.508, 9.995], [8.146, 4.574, 10.124], [3.476, 8.761, 8.91], [1.345, 1.505, 10.003], [5.848, 8.235, 12.156], [8.563, 2.838, 6.155], [4.542, 9.84, 13.903], [8.208, 5.837, 6.126], [9.044, 9.96, 12.509], [2.876, 1.287, 7.702], [4.537, 1.805, 12.654], [8.455, 3.114, 7.769], [5.592, 3.574, 6.021], [0.129, 5.522, 12.421], [9.53, 8.482, 6.365], [0.432, 0.506, 7.694], [6.58, 5.996, 6.078], [1.726, 0.815, 5.416], [4.374, 7.438, 14.42], [4.114, 5.325, 7.012], [0.811, 6.047, 8.705], [7.326, 1.817, 5.74], [5.913, 7.585, 10.656], [7.021, 1.047, 12.009], [5.691, 1.868, 11.547], [5.408, 8.481, 13.688], [1.43, 6.865, 7.453], [8.614, 1.035, 12.376], [1.761, 5.754, 6.302], [6.996, 4.795, 11.259], [0.088, 3.713, 9.737], [8.563, 4.352, 5.47], [2.499, 4.743, 13.393], [5.712, 1.647, 7.854], [4.438, 9.808, 8.128], [5.797, 2.002, 6.283], [0.792, 8.724, 11.793], [2.737, 7.598, 8.083], [9.898, 2.016, 5.774], [7.734, 3.297, 20.609], [9.208, 10.296, 21.994], [1.095, 1.599, 18.742], [9.21, 3.296, 21.994], [1.37, 8.546, 20.891], [4.142, 8.288, 17.67], [0.004, 5.044, 22.361], [2.484, 6.796, 20.606], [1.598, 10.153, 16.706], [5.204, 6.798, 20.412], [8.062, 1.547, 22.422], [2.811, 5.046, 22.42], [7.732, 6.799, 20.61], [4.891, 3.474, 14.808], [3.694, 3.699, 18.582], [3.211, 8.853, 15.609], [0.003, 8.546, 22.364], [2.883, 3.613, 16.798], [5.203, 10.296, 20.413], [0.129, 10.05, 18.193], [0.347, 2.393, 16.395], [8.839, 6.609, 18.697], [-0.043, 3.295, 20.406], [5.252, 1.545, 22.369], [2.486, 3.296, 20.606], [8.063, 8.548, 22.423], [3.957, 3.295, 21.996], [9.378, 6.89, 14.17], [6.621, 1.547, 20.898], [2.81, 1.547, 22.419], [5.75, 5.72, 16.077], [9.433, 9.732, 15.878], [6.622, 5.047, 20.896], [1.912, 5.016, 18.866], [5.82, 6.858, 17.811], [4.954, 10.474, 18.312], [-0.046, 10.295, 20.407], [6.6, 1.694, 15.46], [-0.045, 6.796, 20.407], [8.064, 5.048, 22.421], [8.432, 8.119, 15.395], [6.619, 8.547, 20.899], [1.373, 5.044, 20.891], [9.185, 1.01, 18.084], [2.564, 6.875, 18.218], [4.79, 1.344, 14.626], [9.355, 8.572, 18.481], [3.954, 10.295, 21.997], [1.493, 8.489, 18.833], [1.852, 8.962, 14.27], [4.234, 5.685, 18.267], [6.422, 3.786, 16.084], [1.372, 1.546, 20.89], [9.208, 6.796, 21.994], [6.474, 8.674, 18.753], [5.252, 5.045, 22.366], [2.791, 1.608, 14.82], [3.955, 6.794, 21.996], [5.207, 3.295, 20.412], [2.245, 1.647, 16.74], [7.865, 7.067, 16.928], [3.645, 1.547, 18.422], [2.81, 8.546, 22.418], [2.387, 6.943, 16.253], [0.003, 1.547, 22.362], [5.48, 3.426, 17.671], [6.475, 1.126, 18.745], [8.249, 3.248, 16.995], [10.051, 3.001, 18.115], [2.482, 10.296, 20.606], [7.732, 10.297, 20.61], [5.251, 8.546, 22.371], [4.334, 10.592, 16.35], [9.827, 5.041, 18.238], [7.041, 2.901, 18.492], [6.772, 8.618, 14.575], [3.653, 5.275, 15.194], [2.225, 9.583, 12.536], [9.009, 7.453, 11.668], [0.62, 10.005, 15.047], [8.732, 1.399, 15.786], [2.764, 2.663, 13.242], [6.995, 5.504, 18.805], [7.864, 10.159, 18.686], [6.164, 3.423, 11.382], [0.978, 7.634, 13.355]]}, "run_times": ["melt and quench of 2 cells with the learned potential PET-MAD, 64 runs (158 atoms): 1,985 to 5,179 s each on 4 vCPUs (AMD EPYC, Intel Xeon).", "r²SCAN relaxation, 127 runs (158 atoms): 90 to 595 s each on 16 vCPUs (AMD EPYC, Intel Xeon).", "HSE06 single point, 4 runs (158 atoms): 403 to 1,016 s each on 16 vCPUs (AMD EPYC, Intel Xeon)."]}